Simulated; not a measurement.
{"formula": "Rb2Sr(SeO3)2", "space_group": "R-3m", "property": "orbital make-up of the electronic states", "method": {"name": "r²SCAN, with Löwdin's projections of the states", "program": "our DFT code", "known_error": "In our tests on 61 crystals, our DFT code and VASP agreed within 0.05 eV on a centre and 1 point on a share nine times in ten, but another choice of orbitals often changes a share by 10 to 60% of itself, and typically moves a centre by 0.1 eV, or by 0.3 for an early metal's d and 0.7 for a metal's p."}, "notes": ["Our DFT code projects the states on free atoms' orbitals, made orthogonal by Löwdin's method, and our own script averages over energy, so counts and shares are approximate.", "A shell's centre is the mean energy of the middle 80% of its filled states, over all its element's atoms, and its marks are the means around their 10% and 90% points. Its count includes its share of the bonds, so a formally empty shell has one too.", "What a shell has below the lowest energy that is counted, as in the 2s bands of N, O and F, is left out, so its count can be short.", "Energies are from the valence-band top, and states are counted down to −12 eV, or −17 for Rb 4p. A shell may have gaps between its marks, so its centre is a mean and needn't be a level. Weight in a distant band can pull a mark far out, and the centre too.", "The shares of the highest filled and the lowest empty state are means over any states that are degenerate with them. Those within 0.3 eV can differ, since a flatter band nearby can outweigh that state.", "The rest of the states lies in shells that aren't named, such as most elements' outer s, or in no orbital, as between the atoms. Most metals' empty p shells aren't projected on, so their neighbours' counts and shares take in part of that weight.", "The empty d shell of Sr is projected on for the shares, and not for the counts.", "The d shell of Sr is wide enough to take in part of the neighbours' states, so its weight in the filled states can be too high.", "These states are calculated without spin–orbit coupling, which would split Rb 4p and Se 4p.", "The remaining notes are on the crystal's structure and ground state.", "The gap in r²SCAN is typically 20 to 30% too narrow, by our tests."], "structure": {"cell": {"a": 5.963, "c": 20.202}, "sites": [["Rb", "6c", 0, 0, 0.1977], ["Sr", "3a", 0, 0, 0], ["Se", "6c", 0, 0, 0.3808], ["O", "18h", 0.1499, 0.8501, 0.585]], "relaxed_in": "r²SCAN", "starting_structure": "a calculated one, made by putting other elements into a structure from the Materials Project or the Crystallography Open Database and relaxing it with the learned potential PET-OMat"}, "values": {"filled_shells": {"Rb 4p": {"electrons_per_atom": 6.0, "centre_eV": -9.23, "lower_mark_eV": -9.6, "upper_mark_eV": -9.0}, "Se 4p": {"electrons_per_atom": 2.2, "centre_eV": -4.63, "lower_mark_eV": -5.9, "upper_mark_eV": -1.5}, "O 2p": {"electrons_per_atom": 5.0, "centre_eV": -2.24, "lower_mark_eV": -5.4, "upper_mark_eV": -0.6}}, "shares_within_0.3_eV_of_the_valence_band_top_percent": {"O 2p": 75, "Se 4p": 11, "the rest": 14}, "shares_within_0.3_eV_of_the_conduction_band_bottom_percent": {"Se 4p": 39, "O 2p": 27, "Sr 4d": 5, "the rest": 29}, "shares_of_the_highest_filled_state_percent": {"O 2p": 75, "Se 4p": 11, "the rest": 14}, "shares_of_the_lowest_empty_state_percent": {"Se 4p": 38, "O 2p": 27, "Sr 4d": 2, "the rest": 34}}, "ground_state": {"method": "r²SCAN", "program": "our DFT code", "energy_above_hull_meV_per_atom": 8, "magnetic_order": "none"}, "notes_on_the_results": {"notes": ["The highest energy at which Rb 4p holds most of the states is −8.88 eV, and the next band begins 3.60 eV above that."]}, "run_times": {"this_property": ["Our DFT code, r²SCAN single point with density of states, 2 runs (11 atoms, 5×5×5 k-mesh, 11×11×11 k-mesh for the density of states): 17 to 20 s each on 16 vCPUs (Intel Xeon).", "Of these, the runs added for the analysis of the shells (methods run: r²SCAN) used 4.5 vCPU-minutes.", "Of these, the runs added for the analysis of the band edges (methods run: r²SCAN) used 5.3 vCPU-minutes.", "A calculation may also rest on runs that weren't added for it."]}}